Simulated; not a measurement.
{"material": "amorphous Hf₂Si₂O₅N₂", "defect": "La in place of Hf", "method": "These results are calculated by density functional theory, in the hybrid HSE06 unless a key names another functional. The film is modelled by 6 periodic cells, with no surface, which were chosen from 12 for a low energy, a wide gap and few dangling bonds. First the learned potential PET-MAD-S 1.6 quenched them from the melt at about 70 K/ps, with springs to keep hot anions from pairing. r²SCAN then aged each by keeping whichever of over 100 local disturbances lowered it, and r²SCAN+rVV10 relaxed it to zero stress. Plain r²SCAN then relaxed its atoms once more. Each site is a random Hf atom of a cell. The film only relaxes about the defect, and isn't melted or annealed with it, so an impurity that was there during growth may be bonded otherwise. Our plane-wave PAW DFT code relaxed each charge at fixed volume and spin, first in r²SCAN (500 eV) from distorted starts and from the neighbouring charges' structures, and then in HSE06 (450 eV) from the best of those, at Γ. Spin–orbit coupling and zero-point motion are left out. Charged cells have Kumagai and Oba's correction, and vertical levels that of Gake et al., both in our own code, with the film's dielectric constants from perturbation theory in r²SCAN, at Γ in one to three of its cells.", "known_error": "In our tests, mostly on vacancies, H and main-group guests in oxides and nitrides, a site's thermodynamic level in HSE06 moved by 0.05 eV in VASP at the same structures (root mean square), by 0.2 in a cell four times as large, and by 0.2 with 60% more starts, which moved a mean of six sites by 0.1. Most hardly moved, and a few by 1 eV or more. Those starts moved HSE06's vertical levels by 0.4 eV, and formation energies in both HSE06 and r²SCAN by 0.2, apart from two sites in Si₃N₄. Where we compared them, HSE06's gaps of such cells lay from about 1.5 eV under measured ones (SiO₂ and AlN) to about 1 over (Nb₂O₅), so whether a level near an edge is in a real film's gap isn't settled.", "check_against_measurements": "We found no measured level of an identified defect in an amorphous nitride. In HSE06, eleven vertical levels in amorphous oxides were 0.9 eV from measured absorption, photoemission and detrapping energies (root mean square), which misses our bar of 0.6, though an absorption also has the attraction that these leave out. The error in a change was 1.2 eV, against 2.1 for predicting none. HSE06's thermodynamic levels in two silicate glasses failed against redox potentials in melts: under 80% of pairs were in order, and changes were worse than predicting none. A melt compensates each charge and these cells don't, and the errors follow the defect's charge, by about 1 eV for each unit.", "definitions": "A level is the Fermi level at which two relaxed charges are equal in energy, whatever barrier lies between them. A vertical level keeps the atoms of its first charge, and has no attraction between electron and hole. Each method's edges are its own highest filled and lowest empty levels of the same cell with nothing added. They can be tail states, and they and the film's own traps can lie on the miscoordinated atoms that a fast quench leaves. U is the level at which a charge gains an electron less that at which it loses one. It is given only at sites where every carrier is on or beside the defect, and the spin on the La changes in both steps with no bond between anions made or broken, so its mean needn't be the difference of the mean levels. A carrier counts as spread if under about half of it lies in a sphere of 15 atoms' volume. So small a cell can't hold a shallow, hydrogen-like state. A state with no unpaired electron is spin-restricted. Each method has its own state of each charge, which is the lowest that it found, except that one with a spread carrier has to be 0.7 eV lower to count, and one with a carrier trapped elsewhere 0.5 eV. Charges that weren't tried can be lower, as the film itself can trap further carriers. A bond is any contact within 0.45 Å of the covalent radii's sum that no third atom bridges at over 80°. Formation energies have the Fermi level at the method's own valence edge, and exchange atoms with double hcp La and hcp Hf. They leave out what the glass itself gained, where undoing the defect shows a gain. If the La held all the change, its formal valence would be the charge plus 4.", "charges_tried": ["0", "−1"], "sites": 6, "levels": [{"charges": "0/−1", "above_valence_edge_in_hse06_ev": {"mean": 0.93, "standard_deviation": 0.21, "sites": 6}, "below_conduction_edge_in_hse06_ev": {"mean": 3.46, "standard_deviation": 0.32, "sites": 6}, "above_valence_edge_by_site_in_hse06_ev": [0.98, 0.73, 1.05, 1.01, 0.63, 1.16], "above_valence_edge_where_all_carriers_are_on_or_beside_the_defect_in_hse06_ev": {"mean": 0.85, "standard_deviation": 0.21, "sites": 4}, "above_valence_edge_in_r2scan_ev": {"mean": 0.39, "standard_deviation": 0.22, "sites": 6}, "notes_on_hse06": ["At 4 of the 6 sites the spin changes on the atoms beside the La, and hardly on the La itself.", "At 2 of the 6 sites a carrier lies mainly on the film's atoms beyond the defect's first neighbours at charge 0, in a trap that the film has anyway or that the defect made."]}], "vertical_levels": [{"from_charge": "0", "to_charge": "−1", "above_valence_edge_in_hse06_ev": {"mean": 2.11, "standard_deviation": 0.15, "sites": 4}, "below_conduction_edge_in_hse06_ev": {"mean": 2.24, "standard_deviation": 0.3, "sites": 4}, "above_valence_edge_by_site_in_hse06_ev": [null, 2.04, 2.27, 2.18, 1.94, null], "notes_on_hse06": ["At 2 of the 6 sites there is no value, as a carrier lay away from the defect, the orbital nearest the gap wasn't the defect's, the changed state wasn't found on it, or a calculation failed. The mean leaves such sites out."]}, {"from_charge": "−1", "to_charge": "0", "above_valence_edge_in_hse06_ev": {"mean": -0.03, "standard_deviation": 0.04, "sites": 2}, "below_conduction_edge_in_hse06_ev": {"mean": 4.33, "standard_deviation": 0.05, "sites": 2}, "above_valence_edge_by_site_in_hse06_ev": [null, null, 0.0, -0.06, null, null], "notes_on_hse06": ["At 4 of the 6 sites there is no value, as a carrier lay away from the defect, the orbital nearest the gap wasn't the defect's, the changed state wasn't found on it, or a calculation failed. The mean leaves such sites out.", "At 1 of the 6 sites it lies within the valence band."]}], "states_in_hse06": [{"charge": "0", "sites_by_where_its_carriers_lie": {"on or beside the defect": 4, "some trapped elsewhere in the film": 2}, "sites_where_it_is_the_lowest_of_the_charges_tried_somewhere_in_the_gap": 6, "sites_by_unpaired_electrons": {"1": 6}, "sites_by_element_with_most_spin": {"N": 6}, "the_guests_spin_and_bonds_are_of": "the 4 of these sites with no carrier elsewhere", "spin_on_the_added_La_where_the_state_has_unpaired_electrons": {"mean": 0.0, "standard_deviation": 0.0, "sites": 4}, "bonds_of_the_added_La": {"O": {"mean_number": 4.5, "mean_length_angstrom": 2.48}, "N": {"mean_number": 2.5, "mean_length_angstrom": 2.57}}, "formation_energy_in_r2scan_ev": {"mean": 2.07, "standard_deviation": 0.52, "sites": 6}}, {"charge": "−1", "sites_where_it_is_the_lowest_of_the_charges_tried_somewhere_in_the_gap": 6, "sites_by_unpaired_electrons": {"0": 6}, "bonds_of_the_added_La": {"O": {"mean_number": 4.7, "mean_length_angstrom": 2.45}, "N": {"mean_number": 1.8, "mean_length_angstrom": 2.45}}, "formation_energy_in_r2scan_ev": {"mean": 2.46, "standard_deviation": 0.57, "sites": 6}}], "film": {"cells": 6, "atoms_in_a_cell": {"Hf": 20, "N": 20, "O": 50, "Si": 20}, "atoms_of_all_its_cells_by_number_of_bonds_in_r2scan": {"Hf": {"4": 2, "5": 24, "6": 61, "7": 29, "8": 3, "9": 1}, "N": {"3": 69, "4": 50, "5": 1}, "O": {"2": 114, "3": 172, "4": 14}, "Si": {"4": 116, "5": 4}}, "density_in_r2scan_rvv10_g_per_cm3": 6.23, "static_dielectric_constant_in_r2scan": 11.96, "electronic_dielectric_constant_in_r2scan": 3.82, "gap_in_hse06_ev": 4.39, "gap_in_r2scan_ev": 3.43, "cells_found_to_trap_one_hole_stably_with_nothing_added_in_hse06": "6 of 6", "level_of_that_hole_above_valence_edge_in_hse06_ev": {"mean": 0.72, "standard_deviation": 0.17, "sites": 6}, "cells_found_to_trap_one_electron_stably_with_nothing_added_in_hse06": "6 of 6", "level_of_that_electron_above_valence_edge_in_hse06_ev": {"mean": 3.81, "standard_deviation": 0.25, "sites": 6}}, "run_times": ["a batch of r²SCAN relaxations in our DFT code, 53 runs (110 atoms): 11 to 610 s each on 16 vCPUs (AMD EPYC, Intel Xeon).", "a batch of HSE06 relaxations in our DFT code, 25 runs (110 atoms): 49 to 1,089 s each on 16 vCPUs (AMD EPYC).", "a batch of HSE06 single points in our DFT code, 4 runs (110 atoms): 46 to 174 s each on 16 vCPUs (AMD EPYC)."]}